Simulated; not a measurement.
{"formula": "KCuHF6", "space_group": "P1", "property": "magnetic ground state among collinear orders", "method": {"name": "r²SCAN", "program": "dft", "known_error": "On insulators without a U in our tests, it told rightly whether a magnet has a net moment or is an antiferromagnet in 124 of 135, missed measured ordered moments by 0.4 μB on average, and gave an order to 9 of 22 that really have none. Its competing phases and elements may have used any of our builds. Put on one zero, their energies agreed within 0.13 meV per atom in nine of ten, but about one magnetic run in fifty ended in another state."}, "notes": ["The moments are spins alone, and a site's is that within a sphere whose radius is about 0.4 of its atom's shortest bond.", "A label such as F3 counts that element's sites, in the structure's order."], "caution": "Some of these results are doubtful; see the notes after them.", "values": {"magnetic_order": "ferromagnetic", "kind_of_order_is_decided_in_this_method": false, "net_moment_μB_per_formula_unit": 1.0, "magnetisation_T": 0.1, "site_moments_μB": {"Cu": 0.59, "F3": 0.15, "F4": 0.08}, "list_of_orders": [{"order": "spins opposed in none of the Cu–Cu pairs at 4.91 Å, all at 4.94 Å and none at 5.00 Å", "energy_meV_per_magnetic_atom": -0.1}, {"order": "spins opposed in all of the Cu–Cu pairs at 4.91 Å, all at 4.94 Å and none at 5.00 Å", "energy_meV_per_magnetic_atom": 0.0}, {"order": "spins opposed in all of the Cu–Cu pairs at 4.91 Å, none at 4.94 Å and none at 5.00 Å", "energy_meV_per_magnetic_atom": 0.0}, {"order": "parallel spins", "energy_meV_per_magnetic_atom": 0}]}, "structure": {"cell": {"a": 4.909, "b": 4.999, "c": 4.94, "alpha": 91.14, "beta": 98.61, "gamma": 106.46}, "sites": [["K", "1a", 0, 0, 0], ["Cu", "1a", 0.4981, 0.5072, 0.5047], ["H", "1a", 0.5047, 1.0122, 0.4892], ["F", "1a", 0.1683, 0.2911, 0.5759], ["F", "1a", 0.3176, 0.5685, 0.1858], ["F", "1a", 0.4525, 0.8425, 0.6655], ["F", "1a", 0.5477, 0.1608, 0.3368], ["F", "1a", 0.6794, 0.4391, 0.8204], ["F", "1a", 0.8293, 0.7169, 0.4301]], "relaxed_in": "r²SCAN", "starting_structure": "a calculated one from the Alexandria database"}, "ground_state": {"method": "r²SCAN", "program": "dft", "energy_above_hull_meV_per_atom": 41}, "notes_on_the_results": {"notes": ["By their coarse meshes of k-points, the list's energies can be several meV off.", "The lowest orders that were compared lie within 1 meV per magnetic atom of each other, so in this method the crystal would order only below about 10 K, if at all, unless other pairs of spins couple more strongly.", "The magnetic order is undecided, since the lowest states are too close to rank with confidence. One of them has opposed spins and no net moment, and the values are for another.", "This is the lowest state found from 13 collinear starts. The list's distances and energies, per Cu, are from rougher runs with fewer k-points, on the structure relaxed from parallel spins. With the full k-points, and relaxed only where that promised a gain, the best other state lies within 0.1 meV per Cu of it. In the rougher runs, an opposed order at +0.6 meV per Cu has a gap in r²SCAN that is 0.05 eV wider than parallel spins'. The list leaves out further states, from +0.6 up.", "Without a U, the gap in r²SCAN of a compound with moments on an open d shell can be several times too narrow."]}}